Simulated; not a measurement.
{"formula": "Co2Ge", "space_group": "P6_3/mmc", "property": "Bader charges", "method": {"name": "r²SCAN, with Bader's analysis of the density", "program": "our DFT code", "known_error": "In our tests on over 100 crystals, our DFT code's and VASP's mean charges of an element differed by 0.01 e in the median, and by about 0.3 e at most, in perchlorates, where our DFT code's match a calculation with all the electrons."}, "notes": ["Sites are numbered by element in the order of the structure's list, and are given only where an element's atoms differ by 0.05 e or more.", "A Bader charge is not an oxidation state: in a salt it's usually smaller, and in an alloy it also counts how the atoms share the space.", "Our own script averages the atoms' charges, and gives any maximum of the density on a bond between two like atoms of a non-metal or metalloid to those atoms.", "Electrons between the atoms, as in an electride, count as an atom's unless the density has a maximum there.", "The remaining notes are on the crystal's structure and ground state.", "A real form can lie above another if it is made at high pressure or temperature. DFT can also misrank two forms, as r²SCAN puts rutile above anatase, and hcp Co above bcc.", "r²SCAN puts the magnetic metals Cr, Fe and Co too low in energy beside many of their compounds, so one that has been made can seem unstable, most of all where that element is among its competing phases.", "A non-collinear magnetic order, of which none was calculated, may be lower.", "r²SCAN can give a metal moments that are too large, or that the real one lacks, and can choose the wrong order."], "caution": "The crystal's structure or ground state is in some doubt; see the notes after the results.", "structure": {"cell": {"a": 4.034, "c": 4.901}, "sites": [["Co", "2a", 0, 0, 0], ["Co", "2c", "1/3", "2/3", 0.25], ["Ge", "2d", "1/3", "2/3", 0.75]], "relaxed_in": "r²SCAN", "starting_structure": "a calculated one from the Materials Project"}, "values": {"mean_charges_e": {"Co": -0.02, "Ge": 0.04}, "charges_of_unlike_sites_e": {"Co1": 0.16, "Co2": -0.19}, "mean_basin_volumes_Å3": {"Co": 10.8, "Ge": 12.9}}, "ground_state": {"method": "r²SCAN", "program": "our DFT code", "energy_above_hull_meV_per_atom": 138, "magnetic_order": "antiferromagnetic"}, "notes_on_the_results": {"notes": ["The remaining notes are on the crystal's structure and ground state.", "Another structure of this formula, one from the Materials Project in space group Pnma, lies 56 meV per atom below the crystal.", "In its magnetic order, a distortion strains the crystal by up to 1.3% and shifts atoms by up to 0.09 Å, which is averaged out in the structure that is given."]}, "run_times": {"this_property": ["Our DFT code, r²SCAN single point with Bader charges (12 atoms, 630 k-points, spin-polarised): 25 s on 16 vCPUs (AMD EPYC)."]}}